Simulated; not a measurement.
{"formula": "ZnB12O14(OH)10", "space_group": "P2_1/c", "property": "relaxed structure and ground state", "method": {"name": "PBE0", "program": "dft", "in_general": "The crystal is relaxed with density functional theory in a plane-wave PAW code, using PBE0, a hybrid functional with a quarter of exact exchange, with spin. DFT starts from a learned potential's guess (PET-MAD or PET-OMat) where that lies near the starting structure, and from the starting structure too where the guess goes far. A few collinear magnetic orders are tried wherever a moment survives, and the relaxation keeps the starting symmetry unless such an order lowers it. All this is at 0 K, for perfectly ordered crystals, without zero-point energy, spin–orbit coupling, a Hubbard U or long-range dispersion forces. Here r²SCAN relaxes each crystal first and searches its magnetic orders. PBE0 then relaxes it again on a coarser k-mesh, and its energy is corrected to the usual mesh by the change that r²SCAN shows between the two. In HSE06, where we tested it, that leaves an error of about 2 meV per atom in an insulator, and up to 20 in a metal. Where both functionals give a crystal no moments and a gap of over 0.15 eV, and r²SCAN shows that the coarser mesh displaces its structure, that is corrected in the same way."}, "structure": {"cell": {"a": 11.628, "b": 8.612, "c": 8.703, "beta": 102.13}, "sites": [["Zn", "2a", 0, 0, 0], ["H", "4e", 0.1833, 0.1194, 0.3538], ["H", "4e", 0.2116, 0.6349, 0.5042], ["H", "4e", 0.2578, 0.5941, 0.0597], ["H", "4e", 0.3233, 0.2243, 0.6967], ["H", "4e", 0.4132, 0.0935, 0.9238], ["B", "4e", 0.0243, 0.2524, 0.7564], ["B", "4e", 0.0833, 0.5124, 0.2055], ["B", "4e", 0.1475, 0.2046, 0.5612], ["B", "4e", 0.2809, 0.0421, 0.1392], ["B", "4e", 0.3434, 0.5998, 0.89], ["B", "4e", 0.4682, 0.5954, 0.7067], ["O", "4e", 0.0127, 0.0847, 0.7727], ["O", "4e", 0.0546, 0.2096, 0.1069], ["O", "4e", 0.0774, 0.6684, 0.2193], ["O", "4e", 0.1308, 0.2, 0.3868], ["O", "4e", 0.1586, 0.4516, 0.1203], ["O", "4e", 0.1867, 0.5322, 0.5271], ["O", "4e", 0.2648, 0.2156, 0.1186], ["O", "4e", 0.2727, 0.0081, 0.3012], ["O", "4e", 0.3184, 0.6551, 0.0255], ["O", "4e", 0.3945, 0.0021, 0.1095], ["O", "4e", 0.4255, 0.136, 0.8246], ["O", "4e", 0.4415, 0.8474, 0.3424]], "relaxed_in": "PBE0", "starting_structure": "a measured one from the Crystallography Open Database", "before_relaxation": {"space_group": "P2_1/c", "cell": {"a": 11.562, "b": 8.581, "c": 8.677, "beta": 102.61}, "sites": [["Zn", "2a", 0, 0, 0], ["H", "4e", 0.1726, 0.133, 0.361], ["H", "4e", 0.201, 0.619, 0.493], ["H", "4e", 0.2822, 0.594, 0.0649], ["H", "4e", 0.3103, 0.233, 0.683], ["H", "4e", 0.4172, 0.1012, 0.911], ["B", "4e", 0.0218, 0.2497, 0.7535], ["B", "4e", 0.0848, 0.5156, 0.2047], ["B", "4e", 0.147, 0.2046, 0.5599], ["B", "4e", 0.2821, 0.0395, 0.1416], ["B", "4e", 0.3512, 0.5973, 0.8976], ["B", "4e", 0.4724, 0.596, 0.7087], ["O", "4e", 0.0118, 0.0806, 0.7706], ["O", "4e", 0.0515, 0.2113, 0.1034], ["O", "4e", 0.0814, 0.6727, 0.2213], ["O", "4e", 0.1302, 0.2005, 0.3848], ["O", "4e", 0.1601, 0.4531, 0.1195], ["O", "4e", 0.1858, 0.5353, 0.5293], ["O", "4e", 0.2643, 0.2136, 0.1195], ["O", "4e", 0.2756, 0.0048, 0.3054], ["O", "4e", 0.3314, 0.6498, 0.037], ["O", "4e", 0.3965, 0.0004, 0.111], ["O", "4e", 0.4225, 0.1394, 0.8262], ["O", "4e", 0.4498, 0.8497, 0.3487]]}}, "values": {"volume_Å3_per_atom": 9.06, "density_g_per_cm3": 2.3, "formation_energy_eV_per_atom": -2.03, "band_gap_eV": 8.66, "least_direct_gap_eV": 8.66, "magnetic_order": "none"}, "measured": ["The calculation began from the structure of COD 1562654 (Yang et al., Journal of Solid State Chemistry, 2013, doi:10.1016/j.jssc.2013.02.017)."], "notes_on_the_results": {"notes": ["Relaxed ZnB₁₂O₁₄(OH)₁₀: space group P2_1/c, 94 atoms in the primitive cell, 9.06 Å³ per atom, 2.30 g/cm³", "Neighbours: Zn has 6 O (2 at 2.07, 2 at 2.14 and 2 at 2.15 Å) [ZnO₆ octahedron, angles 82 to 98°]. H1 and H4 have 1 O at 1.00 Å, and face 1 O at 1.55 to 1.63 Å (O–H···O 174 to 176°). H2 has 1 O at 0.97 Å, and faces 1 O at 2.18 Å (O–H···O 159°). H3 and H5 have 1 O at 0.97 to 0.98 Å, and face 1 O at 1.84 to 1.85 Å (O–H···O 171 to 176°). B1, B3 and B4 have 4 O at 1.42 to 1.55 Å. B2, B5 and B6 have 3 O at 1.35 to 1.38 Å. O1 and O2 have 2 B at 1.38 to 1.46 Å (118 to 119° apart) and 1 Zn at 2.07 to 2.14 Å. O3, O5, O8, O10 and O12 have 2 B at 1.35 to 1.46 Å (120 to 123° apart). O4 and O7 have 1 H at 1.00 Å and 2 B at 1.49 to 1.55 Å (B–O–B 125 to 131°). O6 has 1 H at 0.97 Å, 1 B at 1.45 Å and 1 Zn at 2.15 Å (B–O–Zn 128°). O9 and O11 have 1 H at 0.97 to 0.98 Å and 1 B at 1.36 to 1.37 Å.", "The strongest bonds, judged by their lengths, form layers, and the shortest contact between those is H–O at 1.63 Å. Between atoms other than H it is O–O at 2.63 Å.", "DFT ends in this structure both from the starting structure and from a learned potential's guess. Those two relaxations were in r²SCAN, from whose result PBE0 went on.", "Formation energy: −2.030 eV per atom, from hcp Zn (space group P6_3/mmc), H₂ molecules, α-rhombohedral B (space group R-3m) and O₂ molecules.", "Magnetism: no moments.", "r²SCAN had relaxed the crystal to 8.89 Å³ per atom.", "Band gap (PBE0): 8.66 eV, direct, at Γ. The valence bands are as high at the zone-boundary point k = (0.5, 0, 0), to within 0.01 eV. On this structure r²SCAN's gap is 6.50 eV, and direct. Here k is in the reciprocal axes of the conventional cell."]}, "run_times": {"this_calculation": ["The learned potential PET-MAD, first guess at the structure, which DFT may not use (94 atoms): 59 s on 4 vCPUs (AMD EPYC).", "r²SCAN single point, 4 runs (94 atoms): from 7 s (6 k-points) to 19 s (12 k-points, spin-polarised) on 16 vCPUs (AMD EPYC), summing to 62 s.", "r²SCAN relaxation, 4 runs (94 atoms): from 18 s (12 k-points, 9 steps) to 44 s (54 k-points, 2 steps) on 16 vCPUs (AMD EPYC), summing to 1.7 min.", "PBE0 relaxation (94 atoms, 6 k-points, 8 steps): 2.6 min on 32 vCPUs (Intel Xeon).", "r²SCAN single point with band energies, 2 runs (94 atoms, 12 k-points): 10 s (bands at 10 k-points) and 33 s (bands at 50 k-points) on 16 vCPUs (AMD EPYC).", "PBE0 single point with band energies (94 atoms, 8 k-points, bands at 1 k-point): 58 s on 32 vCPUs (AMD EPYC).", "Together these used 2.9 vCPU-hours."]}}